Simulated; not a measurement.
{"formula": "InSbS3", "space_group": "C2/m", "property": "spin–orbit splittings at the band edges", "method": {"name": "r²SCAN with spin–orbit coupling", "program": "dft", "known_error": "In our tests on 11 semiconductors with no atom heavier than tellurium, r²SCAN's split-off energies were typically 5% under the measured ones (in Carrier and Wei, arXiv:cond-mat/0403409), while its gaps are usually too narrow, and its spin splittings have had only one test against measurement (Sakano et al., arXiv:1205.3005)."}, "notes": ["The bands, and so the gap, were made self-consistent with spin–orbit coupling, with no atom moved.", "The crystal has an inversion, which with time reversal keeps every level twofold, so no band's spins are split.", "Coordinates of k are in the reciprocal axes of the conventional cell.", "The remaining notes are on the crystal's structure and ground state.", "The gap in r²SCAN+rVV10 is typically 20 to 30% too narrow, by our tests."], "caution": "The crystal's structure or ground state is in some doubt; see the notes after the results.", "values": {"r²SCAN_gap_without_the_coupling_eV": 1.33, "r²SCAN_gap_with_the_coupling_eV": 1.31, "valence_top_at": "near k = (0.01, 0.26, −0.5)", "conduction_bottom_at": "near k = (0.75, 0, 0.04)", "valence_spin_splitting_meV": 0, "valence_spin_splitting_coefficient_α_eV_Å": 0, "conduction_spin_splitting_meV": 0, "conduction_spin_splitting_coefficient_α_eV_Å": 0}, "structure": {"cell": {"a": 18.943, "b": 3.984, "c": 6.471, "beta": 93.37}, "sites": [["In", "4i", 0.1053, 0, 0.0679], ["Sb", "4i", 0.4043, 0, 0.4342], ["S", "4i", 0.0165, 0, 0.7559], ["S", "4i", 0.1734, 0, 0.4185], ["S", "4i", 0.3317, 0, 0.0951]], "relaxed_in": "r²SCAN+rVV10", "starting_structure": "a calculated one from the Alexandria database"}, "ground_state": {"method": "r²SCAN+rVV10", "program": "dft", "energy_above_hull_meV_per_atom": 99, "magnetic_order": "none"}, "notes_on_the_results": {"notes": ["Without the coupling, neither edge is a threefold level that lies clear of the other bands, so no split-off energy is given.", "The remaining notes are on the crystal's structure and ground state.", "The crystal lies 99 meV per atom above another structure of this formula, one from the Materials Project in space group Pnma."]}, "run_times": {"this_property": ["r²SCAN single point, 2 runs (10 atoms): 6 s (36 k-points) and 13 s (160 k-points) on 4 vCPUs (AMD EPYC).", "r²SCAN single point with band energies (10 atoms, 36 k-points, bands at 89 k-points): 7 s on 16 vCPUs (AMD EPYC).", "r²SCAN single point with band energies, 2 runs (10 atoms, 36 k-points): 10 s (bands at 31 k-points) and 10 s (bands at 26 k-points) on 4 vCPUs (AMD EPYC).", "r²SCAN+SOC single point with band energies (10 atoms, 36 k-points, with a search for the band edges over many further k-points): 18 s on 16 vCPUs (AMD EPYC).", "Together these used 9.3 vCPU-minutes."]}}